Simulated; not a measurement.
{"series": "On fluorinated β-Ga₂O₃(010), with 11.6 F per nm², SiL₄ hands one L to one Ga atom, and leaves with one of the surface's halogen atoms", "what_changes": "the ligand L", "about": "These values are gathered from the members' own records, and the series may have further members that aren't given here. A pair of members is compared in the methods that have both. The methods disagree on it if two put it in opposite orders, each by more than any stated margin, and it's otherwise too close to tell if one is within that margin. Signs are counted likewise. A percentage is null where the mean size is within the margin. Agreement between methods doesn't show that they're right.", "quantities": [{"quantity": "the barrier from the lowest earlier minimum on the surface to the saddle, in eV", "methods_and_checks": ["A model of a step in thermal atomic layer etching. Materials and reagents are varied systematically, so this pair needn't be a known or workable etch. A star marks what is bound to the surface. Each gas is the one written molecule, though some would condense or form dimers, as those of Al and Ga do strongly. Plane-wave PAW DFT on slabs in the DFT code, with no zero-point terms. A learned potential proposed the structures, r²SCAN+rVV10 converged them, and any other method is a single point on those. This sort missed our check against the temperatures at which chlorosilanes begin to exchange Cl for F on fluoride powders, which tests only an order. Over 14 cases, the path's highest point over the free reagent in r²SCAN+rVV10 put 16 of 22 like pairs (73%) in the measured order, where the mark was 75% and chance gives 50%. No other reagent or sort of surface was tested. Si(CH₃)₄, which doesn't react, lay above SiCl₄ on 5 of the 5 fluorides that have both values, where the mark was 5 of 6. No single step's measured barrier was found. RPBE has no dispersion term, so can put a state that dispersion binds, as it does a large adsorbed molecule, far too high. The methods' agreement is therefore also counted without it. A search with twice the effort and another seed led DFT to a highest saddle or a product over 0.1 eV lower in 8 of 28 repeated cases (by up to 1.19 eV), and to another sort of outcome in 3. On bare oxides alone, it found a lower one in 4 of 7. "], "members": [{"member": "Br", "note": "F* + SiBr₄ → Br* + SiFBr₃. Si goes to a bridging F of the same Ga atom. It's on the prepared surface, which can rebuild to a lower form. Only a part of the step has a saddle."}, {"member": "CH₃", "note": "F* + Si(CH₃)₄ → CH₃* + SiF(CH₃)₃. Si goes to a terminal F that isn't bonded to that Ga atom. In r²SCAN+rVV10 this path's own products lie 0.2 eV above the saddle. It's on the prepared surface, which can rebuild to a lower form. Its own record lists a doubt.", "r²SCAN+rVV10": 0.65, "HSE06-D3(BJ)": 0.68, "rev-vdW-DF2": 0.51, "RPBE": 0.44, "ωB97M-V": 0.51}, {"member": "Cl", "note": "F* + SiCl₄ → Cl* + SiFCl₃. Si goes to a terminal F that isn't bonded to that Ga atom. The Si–F bond forms before the path's start. A rough scan in DFT found no higher saddle on the way into that adduct. Once the gas had left, the ligand moved to another atom. It's on the prepared surface, which can rebuild to a lower form. Its own record lists a doubt.", "r²SCAN+rVV10": 0.41, "HSE06-D3(BJ)": 0.42, "rev-vdW-DF2": 0.38, "RPBE": 0.4, "ωB97M-V": 0.39}, {"member": "H", "note": "F* + SiH₄ → H* + SiH₃F. Si goes to a bridging F of the same Ga atom. It's on the prepared surface, which can rebuild to a lower form.", "r²SCAN+rVV10": 0.47, "HSE06-D3(BJ)": 0.41, "rev-vdW-DF2": 0.47, "RPBE": 0.53, "ωB97M-V": 0.51}], "agreement": {"margin": 0.03, "all methods but RPBE": {"on_each_member's_sign": {"agree": 3, "disagree": 0}, "on_each_pair's_order": {"agree": 1, "disagree": 0, "too_close_to_tell": 2}}, "all methods": {"on_each_member's_sign": {"agree": 3, "disagree": 0}, "on_each_pair's_order": {"agree": 1, "disagree": 1, "too_close_to_tell": 1}}, "HSE06-D3(BJ) against r²SCAN+rVV10": {"on_each_member's_sign": {"agree": 3, "disagree": 0}, "on_each_pair's_order": {"agree": 2, "disagree": 0, "too_close_to_tell": 1}, "mean_difference": -0.00667, "mean_absolute_difference_as_percent_of_the_mean_size": 6.5, "mean_absolute_difference_in_changes_between_members_as_percent_of_their_mean_size": 37.5}, "rev-vdW-DF2 against r²SCAN+rVV10": {"on_each_member's_sign": {"agree": 3, "disagree": 0}, "on_each_pair's_order": {"agree": 3, "disagree": 0}, "mean_difference": -0.0567, "mean_absolute_difference_as_percent_of_the_mean_size": 11.1, "mean_absolute_difference_in_changes_between_members_as_percent_of_their_mean_size": 58.3}, "ωB97M-V against r²SCAN+rVV10": {"on_each_member's_sign": {"agree": 3, "disagree": 0}, "on_each_pair's_order": {"agree": 2, "disagree": 0, "too_close_to_tell": 1}, "mean_difference": -0.04, "mean_absolute_difference_as_percent_of_the_mean_size": 13.1, "mean_absolute_difference_in_changes_between_members_as_percent_of_their_mean_size": 75.0}, "RPBE against r²SCAN+rVV10": {"on_each_member's_sign": {"agree": 3, "disagree": 0}, "on_each_pair's_order": {"agree": 2, "disagree": 1}, "mean_difference": -0.0533, "mean_absolute_difference_as_percent_of_the_mean_size": 18.3, "mean_absolute_difference_in_changes_between_members_as_percent_of_their_mean_size": 112.5}}}, {"quantity": "the largest rise on the whole way from the reactants to the products, any desorption included, in eV", "methods_and_checks": ["A model of a step in thermal atomic layer etching. Materials and reagents are varied systematically, so this pair needn't be a known or workable etch. A star marks what is bound to the surface. Each gas is the one written molecule, though some would condense or form dimers, as those of Al and Ga do strongly. Plane-wave PAW DFT on slabs in the DFT code, with no zero-point terms. A learned potential proposed the structures, r²SCAN+rVV10 converged them, and any other method is a single point on those. This sort missed our check against the temperatures at which chlorosilanes begin to exchange Cl for F on fluoride powders, which tests only an order. Over 14 cases, the path's highest point over the free reagent in r²SCAN+rVV10 put 16 of 22 like pairs (73%) in the measured order, where the mark was 75% and chance gives 50%. No other reagent or sort of surface was tested. Si(CH₃)₄, which doesn't react, lay above SiCl₄ on 5 of the 5 fluorides that have both values, where the mark was 5 of 6. No single step's measured barrier was found. RPBE has no dispersion term, so can put a state that dispersion binds, as it does a large adsorbed molecule, far too high. The methods' agreement is therefore also counted without it. A search with twice the effort and another seed led DFT to a highest saddle or a product over 0.1 eV lower in 8 of 28 repeated cases (by up to 1.19 eV), and to another sort of outcome in 3. On bare oxides alone, it found a lower one in 4 of 7. "], "members": [{"member": "Br", "note": "F* + SiBr₄ → Br* + SiFBr₃. Si goes to a bridging F of the same Ga atom. Only a part of the step has a saddle, so this path may rise further. It's on the prepared surface, which can rebuild to a lower form. In r²SCAN+rVV10 it is the leaving molecule's desorption (with any later settling of the surface), after the exchange, from the most strongly bound state that a separate search found, into which no path was calculated. Along the path alone it's 0.70 eV. Its own record lists a doubt.", "r²SCAN+rVV10": 0.82, "HSE06-D3(BJ)": 0.8, "rev-vdW-DF2": 0.66, "RPBE": 1.32, "ωB97M-V": 0.81}, {"member": "CH₃", "note": "F* + Si(CH₃)₄ → CH₃* + SiF(CH₃)₃. Si goes to a terminal F that isn't bonded to that Ga atom. In r²SCAN+rVV10 this path's own products lie 0.2 eV above the saddle. It's on the prepared surface, which can rebuild to a lower form. Its path ends far above the lowest product."}, {"member": "Cl", "note": "F* + SiCl₄ → Cl* + SiFCl₃. Si goes to a terminal F that isn't bonded to that Ga atom. The Si–F bond forms before the path's start. A rough scan in DFT found no higher saddle on the way into that adduct. Once the gas had left, the ligand moved to another atom. A rearrangement probably hides the desorption's cost, so it may be far too low. It's on the prepared surface, which can rebuild to a lower form. In r²SCAN+rVV10 it is the leaving molecule's desorption (with any later settling of the surface), after the exchange, from the most strongly bound state that a separate search found, into which no path was calculated. Along the path alone it's 0.41 eV. Its own record lists a doubt.", "r²SCAN+rVV10": 0.78, "HSE06-D3(BJ)": 0.71, "rev-vdW-DF2": 0.52, "RPBE": 1.08, "ωB97M-V": 0.77}, {"member": "H", "note": "F* + SiH₄ → H* + SiH₃F. Si goes to a bridging F of the same Ga atom. It's on the prepared surface, which can rebuild to a lower form.", "r²SCAN+rVV10": 0.87, "HSE06-D3(BJ)": 0.76, "rev-vdW-DF2": 0.62, "RPBE": 0.53, "ωB97M-V": 0.85}], "agreement": {"margin": 0.03, "all methods but RPBE": {"on_each_member's_sign": {"agree": 3, "disagree": 0}, "on_each_pair's_order": {"agree": 2, "disagree": 1}}, "all methods": {"on_each_member's_sign": {"agree": 3, "disagree": 0}, "on_each_pair's_order": {"agree": 1, "disagree": 2}}, "HSE06-D3(BJ) against r²SCAN+rVV10": {"on_each_member's_sign": {"agree": 3, "disagree": 0}, "on_each_pair's_order": {"agree": 2, "disagree": 1}, "mean_difference": -0.0667, "mean_absolute_difference_as_percent_of_the_mean_size": 8.1, "mean_absolute_difference_in_changes_between_members_as_percent_of_their_mean_size": 100.0}, "rev-vdW-DF2 against r²SCAN+rVV10": {"on_each_member's_sign": {"agree": 3, "disagree": 0}, "on_each_pair's_order": {"agree": 2, "disagree": 1}, "mean_difference": -0.223, "mean_absolute_difference_as_percent_of_the_mean_size": 27.1, "mean_absolute_difference_in_changes_between_members_as_percent_of_their_mean_size": 111.1}, "ωB97M-V against r²SCAN+rVV10": {"on_each_member's_sign": {"agree": 3, "disagree": 0}, "on_each_pair's_order": {"agree": 3, "disagree": 0}, "mean_difference": -0.0133, "mean_absolute_difference_as_percent_of_the_mean_size": 1.6, "mean_absolute_difference_in_changes_between_members_as_percent_of_their_mean_size": 11.1}, "RPBE against r²SCAN+rVV10": {"on_each_member's_sign": {"agree": 3, "disagree": 0}, "on_each_pair's_order": {"agree": 1, "disagree": 2}, "mean_difference": 0.153, "mean_absolute_difference_as_percent_of_the_mean_size": 46.2, "mean_absolute_difference_in_changes_between_members_as_percent_of_their_mean_size": 933.3}}}, {"quantity": "the saddle's energy from the gas, in eV", "methods_and_checks": ["A model of a step in thermal atomic layer etching. Materials and reagents are varied systematically, so this pair needn't be a known or workable etch. A star marks what is bound to the surface. Each gas is the one written molecule, though some would condense or form dimers, as those of Al and Ga do strongly. Plane-wave PAW DFT on slabs in the DFT code, with no zero-point terms. A learned potential proposed the structures, r²SCAN+rVV10 converged them, and any other method is a single point on those. This sort missed our check against the temperatures at which chlorosilanes begin to exchange Cl for F on fluoride powders, which tests only an order. Over 14 cases, the path's highest point over the free reagent in r²SCAN+rVV10 put 16 of 22 like pairs (73%) in the measured order, where the mark was 75% and chance gives 50%. No other reagent or sort of surface was tested. Si(CH₃)₄, which doesn't react, lay above SiCl₄ on 5 of the 5 fluorides that have both values, where the mark was 5 of 6. No single step's measured barrier was found. RPBE has no dispersion term, so can put a state that dispersion binds, as it does a large adsorbed molecule, far too high. The methods' agreement is therefore also counted without it. A search with twice the effort and another seed led DFT to a highest saddle or a product over 0.1 eV lower in 8 of 28 repeated cases (by up to 1.19 eV), and to another sort of outcome in 3. On bare oxides alone, it found a lower one in 4 of 7. "], "members": [{"member": "Br", "note": "F* + SiBr₄ → Br* + SiFBr₃. Si goes to a bridging F of the same Ga atom. It's on the prepared surface, which can rebuild to a lower form. Only a part of the step has a saddle."}, {"member": "CH₃", "note": "F* + Si(CH₃)₄ → CH₃* + SiF(CH₃)₃. Si goes to a terminal F that isn't bonded to that Ga atom. In r²SCAN+rVV10 this path's own products lie 0.2 eV above the saddle. It's on the prepared surface, which can rebuild to a lower form. Its own record lists a doubt.", "r²SCAN+rVV10": -0.19, "HSE06-D3(BJ)": -0.16, "rev-vdW-DF2": -0.08, "RPBE": 0.92, "ωB97M-V": -0.19}, {"member": "Cl", "note": "F* + SiCl₄ → Cl* + SiFCl₃. Si goes to a terminal F that isn't bonded to that Ga atom. The Si–F bond forms before the path's start. A rough scan in DFT found no higher saddle on the way into that adduct. Once the gas had left, the ligand moved to another atom. It's on the prepared surface, which can rebuild to a lower form. Its own record lists a doubt.", "r²SCAN+rVV10": -0.37, "HSE06-D3(BJ)": -0.31, "rev-vdW-DF2": -0.13, "RPBE": 1.08, "ωB97M-V": -0.33}, {"member": "H", "note": "F* + SiH₄ → H* + SiH₃F. Si goes to a bridging F of the same Ga atom. It's on the prepared surface, which can rebuild to a lower form.", "r²SCAN+rVV10": -0.18, "HSE06-D3(BJ)": -0.21, "rev-vdW-DF2": -0.06, "RPBE": 0.51, "ωB97M-V": -0.07}], "agreement": {"margin": 0.03, "all methods but RPBE": {"on_each_member's_sign": {"agree": 3, "disagree": 0}, "on_each_pair's_order": {"agree": 2, "disagree": 1}}, "all methods": {"on_each_member's_sign": {"agree": 0, "disagree": 3}, "on_each_pair's_order": {"agree": 0, "disagree": 3}}, "HSE06-D3(BJ) against r²SCAN+rVV10": {"on_each_member's_sign": {"agree": 3, "disagree": 0}, "on_each_pair's_order": {"agree": 2, "disagree": 0, "too_close_to_tell": 1}, "mean_difference": 0.02, "mean_absolute_difference_as_percent_of_the_mean_size": 16.2, "mean_absolute_difference_in_changes_between_members_as_percent_of_their_mean_size": 47.4}, "rev-vdW-DF2 against r²SCAN+rVV10": {"on_each_member's_sign": {"agree": 3, "disagree": 0}, "on_each_pair's_order": {"agree": 2, "disagree": 0, "too_close_to_tell": 1}, "mean_difference": 0.157, "mean_absolute_difference_as_percent_of_the_mean_size": 63.5, "mean_absolute_difference_in_changes_between_members_as_percent_of_their_mean_size": 68.4}, "ωB97M-V against r²SCAN+rVV10": {"on_each_member's_sign": {"agree": 3, "disagree": 0}, "on_each_pair's_order": {"agree": 2, "disagree": 0, "too_close_to_tell": 1}, "mean_difference": 0.05, "mean_absolute_difference_as_percent_of_the_mean_size": 20.3, "mean_absolute_difference_in_changes_between_members_as_percent_of_their_mean_size": 57.9}, "RPBE against r²SCAN+rVV10": {"on_each_member's_sign": {"agree": 0, "disagree": 3}, "on_each_pair's_order": {"agree": 0, "disagree": 2, "too_close_to_tell": 1}, "mean_difference": 1.08, "mean_absolute_difference_as_percent_of_the_mean_size": 439.2, "mean_absolute_difference_in_changes_between_members_as_percent_of_their_mean_size": 400.0}}}, {"quantity": "the adsorption energy, in eV", "methods_and_checks": ["A model of a step in thermal atomic layer etching. Materials and reagents are varied systematically, so this pair needn't be a known or workable etch. A star marks what is bound to the surface. Each gas is the one written molecule, though some would condense or form dimers, as those of Al and Ga do strongly. Plane-wave PAW DFT on slabs in the DFT code, with no zero-point terms. A learned potential proposed the structures, r²SCAN+rVV10 converged them, and any other method is a single point on those. This sort missed our check against the temperatures at which chlorosilanes begin to exchange Cl for F on fluoride powders, which tests only an order. Over 14 cases, the path's highest point over the free reagent in r²SCAN+rVV10 put 16 of 22 like pairs (73%) in the measured order, where the mark was 75% and chance gives 50%. No other reagent or sort of surface was tested. Si(CH₃)₄, which doesn't react, lay above SiCl₄ on 5 of the 5 fluorides that have both values, where the mark was 5 of 6. No single step's measured barrier was found. RPBE has no dispersion term, so can put a state that dispersion binds, as it does a large adsorbed molecule, far too high. The methods' agreement is therefore also counted without it. A search with twice the effort and another seed led DFT to a highest saddle or a product over 0.1 eV lower in 8 of 28 repeated cases (by up to 1.19 eV), and to another sort of outcome in 3. On bare oxides alone, it found a lower one in 4 of 7. "], "members": [{"member": "Br", "note": "F* + SiBr₄ → Br* + SiFBr₃. The gas is bound as an adduct, by its Si to the surface's F. It's on the prepared surface, which can rebuild to a lower form. Its own record lists a doubt.", "r²SCAN+rVV10": -0.93, "HSE06-D3(BJ)": -0.95, "rev-vdW-DF2": -0.68, "RPBE": 0.63, "ωB97M-V": -0.86}, {"member": "CH₃", "note": "F* + Si(CH₃)₄ → CH₃* + SiF(CH₃)₃. It's on the prepared surface, which can rebuild to a lower form. Its own record lists a doubt.", "r²SCAN+rVV10": -0.84, "HSE06-D3(BJ)": -0.84, "rev-vdW-DF2": -0.59, "RPBE": 0.48, "ωB97M-V": -0.7}, {"member": "Cl", "note": "F* + SiCl₄ → Cl* + SiFCl₃. The gas is bound as an adduct, by its Si to the surface's F. Once the gas had left, the ligand moved to another atom. It's on the prepared surface, which can rebuild to a lower form. Its own record lists a doubt.", "r²SCAN+rVV10": -0.78, "HSE06-D3(BJ)": -0.72, "rev-vdW-DF2": -0.51, "RPBE": 0.68, "ωB97M-V": -0.73}, {"member": "H", "note": "F* + SiH₄ → H* + SiH₃F. It's on the prepared surface, which can rebuild to a lower form.", "r²SCAN+rVV10": -0.64, "HSE06-D3(BJ)": -0.62, "rev-vdW-DF2": -0.53, "RPBE": -0.02, "ωB97M-V": -0.59}], "agreement": {"margin": 0.03, "all methods but RPBE": {"on_each_member's_sign": {"agree": 4, "disagree": 0}, "on_each_pair's_order": {"agree": 4, "disagree": 0, "too_close_to_tell": 2}}, "all methods": {"on_each_member's_sign": {"agree": 0, "disagree": 3, "too_close_to_tell": 1}, "on_each_pair's_order": {"agree": 1, "disagree": 4, "too_close_to_tell": 1}}, "HSE06-D3(BJ) against r²SCAN+rVV10": {"on_each_member's_sign": {"agree": 4, "disagree": 0}, "on_each_pair's_order": {"agree": 6, "disagree": 0}, "mean_difference": 0.015, "mean_absolute_difference_as_percent_of_the_mean_size": 3.1, "mean_absolute_difference_in_changes_between_members_as_percent_of_their_mean_size": 28.0}, "rev-vdW-DF2 against r²SCAN+rVV10": {"on_each_member's_sign": {"agree": 4, "disagree": 0}, "on_each_pair's_order": {"agree": 5, "disagree": 0, "too_close_to_tell": 1}, "mean_difference": 0.22, "mean_absolute_difference_as_percent_of_the_mean_size": 27.6, "mean_absolute_difference_in_changes_between_members_as_percent_of_their_mean_size": 51.6}, "ωB97M-V against r²SCAN+rVV10": {"on_each_member's_sign": {"agree": 4, "disagree": 0}, "on_each_pair's_order": {"agree": 5, "disagree": 0, "too_close_to_tell": 1}, "mean_difference": 0.0775, "mean_absolute_difference_as_percent_of_the_mean_size": 9.7, "mean_absolute_difference_in_changes_between_members_as_percent_of_their_mean_size": 31.2}, "RPBE against r²SCAN+rVV10": {"on_each_member's_sign": {"agree": 0, "disagree": 3, "too_close_to_tell": 1}, "on_each_pair's_order": {"agree": 2, "disagree": 4}, "mean_difference": 1.24, "mean_absolute_difference_as_percent_of_the_mean_size": 155.5, "mean_absolute_difference_in_changes_between_members_as_percent_of_their_mean_size": 318.3}}}, {"quantity": "the reaction energy, in eV", "methods_and_checks": ["A model of a step in thermal atomic layer etching. Materials and reagents are varied systematically, so this pair needn't be a known or workable etch. A star marks what is bound to the surface. Each gas is the one written molecule, though some would condense or form dimers, as those of Al and Ga do strongly. Plane-wave PAW DFT on slabs in the DFT code, with no zero-point terms. A learned potential proposed the structures, r²SCAN+rVV10 converged them, and any other method is a single point on those. This sort missed our check against the temperatures at which chlorosilanes begin to exchange Cl for F on fluoride powders, which tests only an order. Over 14 cases, the path's highest point over the free reagent in r²SCAN+rVV10 put 16 of 22 like pairs (73%) in the measured order, where the mark was 75% and chance gives 50%. No other reagent or sort of surface was tested. Si(CH₃)₄, which doesn't react, lay above SiCl₄ on 5 of the 5 fluorides that have both values, where the mark was 5 of 6. No single step's measured barrier was found. RPBE has no dispersion term, so can put a state that dispersion binds, as it does a large adsorbed molecule, far too high. The methods' agreement is therefore also counted without it. A search with twice the effort and another seed led DFT to a highest saddle or a product over 0.1 eV lower in 8 of 28 repeated cases (by up to 1.19 eV), and to another sort of outcome in 3. On bare oxides alone, it found a lower one in 4 of 7. "], "members": [{"member": "Br", "note": "F* + SiBr₄ → Br* + SiFBr₃. It's on the prepared surface, which can rebuild to a lower form. The surface after is in the lowest form that was found with the ligand on that atom, and not the path's own. Its own record lists a doubt.", "r²SCAN+rVV10": -1.14, "rev-vdW-DF2": -1.07, "RPBE": -0.85, "HSE06-D3(BJ)": -1.19, "ωB97M-V": -1.12}, {"member": "CH₃", "note": "F* + Si(CH₃)₄ → CH₃* + SiF(CH₃)₃. It's on the prepared surface, which can rebuild to a lower form. The surface after is in the lowest form that was found with the ligand on that atom, and not the path's own. In that form, 3 of the surface's own F have gone to new sites, and that state's energy includes this, on which the methods can differ much. Its own record lists a doubt.", "r²SCAN+rVV10": -0.64, "rev-vdW-DF2": -0.83, "RPBE": -1.0, "HSE06-D3(BJ)": -0.86, "ωB97M-V": -0.64}, {"member": "Cl", "note": "F* + SiCl₄ → Cl* + SiFCl₃. It's on the prepared surface, which can rebuild to a lower form. The surface after is in the lowest form that was found with the ligand on that atom, and not the path's own. Its own record lists a doubt.", "r²SCAN+rVV10": -0.93, "rev-vdW-DF2": -0.86, "RPBE": -0.68, "HSE06-D3(BJ)": -0.97, "ωB97M-V": -0.91}, {"member": "H", "note": "F* + SiH₄ → H* + SiH₃F. It's on the prepared surface, which can rebuild to a lower form. The surface after is in the lowest form that was found with the ligand on that atom, and not the path's own. In that form, 2 of the surface's own F have gone to new sites, and that state's energy includes this, on which the methods can differ much.", "r²SCAN+rVV10": -0.26, "rev-vdW-DF2": -0.5, "RPBE": -0.82, "HSE06-D3(BJ)": -0.51, "ωB97M-V": -0.29}], "agreement": {"margin": 0.03, "all methods but RPBE": {"on_each_member's_sign": {"agree": 4, "disagree": 0}, "on_each_pair's_order": {"agree": 5, "disagree": 0, "too_close_to_tell": 1}}, "all methods": {"on_each_member's_sign": {"agree": 4, "disagree": 0}, "on_each_pair's_order": {"agree": 2, "disagree": 3, "too_close_to_tell": 1}}, "rev-vdW-DF2 against r²SCAN+rVV10": {"on_each_member's_sign": {"agree": 4, "disagree": 0}, "on_each_pair's_order": {"agree": 5, "disagree": 0, "too_close_to_tell": 1}, "mean_difference": -0.0725, "mean_absolute_difference_as_percent_of_the_mean_size": 19.2, "mean_absolute_difference_in_changes_between_members_as_percent_of_their_mean_size": 40.6}, "HSE06-D3(BJ) against r²SCAN+rVV10": {"on_each_member's_sign": {"agree": 4, "disagree": 0}, "on_each_pair's_order": {"agree": 6, "disagree": 0}, "mean_difference": -0.14, "mean_absolute_difference_as_percent_of_the_mean_size": 18.9, "mean_absolute_difference_in_changes_between_members_as_percent_of_their_mean_size": 27.3}, "ωB97M-V against r²SCAN+rVV10": {"on_each_member's_sign": {"agree": 4, "disagree": 0}, "on_each_pair's_order": {"agree": 6, "disagree": 0}, "mean_difference": 0.0025, "mean_absolute_difference_as_percent_of_the_mean_size": 2.4, "mean_absolute_difference_in_changes_between_members_as_percent_of_their_mean_size": 5.8}, "RPBE against r²SCAN+rVV10": {"on_each_member's_sign": {"agree": 4, "disagree": 0}, "on_each_pair's_order": {"agree": 2, "disagree": 3, "too_close_to_tell": 1}, "mean_difference": -0.095, "mean_absolute_difference_as_percent_of_the_mean_size": 49.2, "mean_absolute_difference_in_changes_between_members_as_percent_of_their_mean_size": 107.8}}}]}